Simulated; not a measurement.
{"formula": "Sr2Ti3O8", "space_group": "C2/m", "property": "core-level binding energy in X-ray photoemission", "of": {"line": "Ti 2p3/2"}, "method": {"name": "HSE06 without the valence electrons' spin–orbit coupling, with a core electron taken out of one atom in a supercell of 78 atoms, and the valence electrons relaxed (ΔSCF)", "program": "dft", "known_error": "In our tests without moments, this calculation in HSE06 missed 25 measured lines of B to Ti by 0.45 eV on average, mostly on the low side."}, "notes": ["The hole leaves the supercell charged. The DFT code adds 0.47 eV for its periodic images, with the electrons' permittivity of 3.6 to 4.8 that it gives in r²SCAN.", "Counted from the valence band's top, an energy tells as much of that top as of the atom's charge, and a spectrum that is counted from the Fermi level would lie higher.", "The sites of Ti are numbered as the structure lists them, and a value without a site is the mean over its atoms.", "The energies are the calculation's own, with no measured line to set their scale. In the supercell, the DFT code's search for a lower state of the electrons was off. Satellites, vibrations and surfaces are left out.", "The remaining notes are on the crystal's structure and ground state.", "In a wide-gap oxide of Ti, V, Nb, Ta, Mo or W, the gap in r²SCAN is typically 0 to 15% below the measured edge of absorption, by our tests."], "values": {"binding_energy_from_the_valence_band_top_eV": 455.19, "binding_energy_from_the_valence_band_top_by_site_eV": {"Ti1": 455.19, "Ti2": 455.2}, "counted_from": "the valence band's top"}, "structure": {"cell": {"a": 11.724, "b": 6.137, "c": 5.12, "beta": 110.07}, "sites": [["Sr", "4i", 0.2758, 0, 0.832], ["Ti", "2a", 0, 0, 0], ["Ti", "4h", 0, 0.2652, 0.5], ["O", "4i", 0.0947, 0, 0.3994], ["O", "4i", 0.3988, 0, 0.5316], ["O", "8j", 0.0961, 0.2176, 0.8861]], "relaxed_in": "r²SCAN", "starting_structure": "a calculated one, made by putting other elements into a structure from the Materials Project or the Crystallography Open Database and relaxing it with the learned potential PET-OMat"}, "ground_state": {"method": "r²SCAN", "program": "dft", "energy_above_hull_meV_per_atom": 46, "magnetic_order": "none"}, "notes_on_the_results": {"notes": ["The same calculation in plain r²SCAN gives a mean of 458.03 eV. Part of that difference is the core's own, and alike in all of the element's crystals.", "The energies include +0.06 eV, by which a finer search of the k-points moves their zero in the ground state's own functional."]}, "run_times": {"this_property": ["HSE06 single point (13 atoms, 30 k-points): 9 s on 16 vCPUs (AMD EPYC).", "r²SCAN DFPT permittivity and Born charges with their ground state (13 atoms, 60 k-points, further k-points of its own for the field's response): 15 s on 16 vCPUs (AMD EPYC).", "pydefect, image-charge correction: 2 s on 4 vCPUs (AMD EPYC).", "HSE06 ΔSCF core-level binding energy from a ground state and a spin-polarised core-hole run, 2 runs (78 atoms, 5 k-points): 19 to 20 min each on 32 vCPUs (AMD EPYC).", "r²SCAN single point (13 atoms, 30 k-points): 7 s on 4 vCPUs (AMD EPYC).", "r²SCAN ΔSCF core-level binding energy from a ground state and a spin-polarised core-hole run, 2 runs (78 atoms, 5 k-points): 79 s to 2.1 min each on 16 vCPUs (AMD EPYC).", "Together these used 22 vCPU-hours."]}}